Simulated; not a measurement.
{"formula": "K2Na2IrO4", "space_group": "P2_1/c", "property": "refractive index and optical absorption", "method": {"name": "r²SCAN by independent particles, moved to HSE06's gap, without excitons, local fields, phonons or spin–orbit coupling", "program": "dft", "known_error": "We have no test on magnets, and in our tests on 54 other crystals with direct gaps over 1.2 eV, it missed the refractive index measured below the gap by 3% on average."}, "notes": ["Spin–orbit coupling, which is left out, may change the gap and this spectrum.", "The onsets share the error of HSE06's gap. In our one test on a magnet of a 4d or 5d metal HSE06's gap was about 2 eV wider than the measured one, and in 44 magnetic insulators of 3d metals it missed by 0.7 eV on average.", "The remaining notes are on the crystal's structure and ground state.", "With spin–orbit coupling a gap in r²SCAN is usually too narrow, so it needn't be nearer the real one than the gap without.", "The magnetic orders were compared without spin–orbit coupling, which is strong on Ir, and can change which is lowest.", "r²SCAN can choose the wrong magnetic order, or give one to a crystal that really has none."], "caution": "Some of these results are doubtful; see the notes after them.", "structure": {"cell": {"a": 5.986, "b": 11.111, "c": 9.306, "beta": 112.91}, "sites": [["K", "4e", 0.1548, 0.133, 0.2789], ["K", "4e", 0.1657, 0.6377, 0.0027], ["Na", "4e", 0.0668, 0.1081, 0.9069], ["Na", "4e", 0.4313, 0.6128, 0.405], ["Ir", "4e", 0.4862, 0.13, 0.7297], ["O", "4e", 0.2168, 0.0346, 0.7243], ["O", "4e", 0.2415, 0.7248, 0.7603], ["O", "4e", 0.2789, 0.2314, 0.5671], ["O", "4e", 0.2983, 0.5348, 0.5994]], "relaxed_in": "r²SCAN", "starting_structure": "a calculated one from the Materials Project"}, "values": {"refractive_index_at_long_wavelengths": 1.91, "electronic_permittivity": 3.65, "refractive_index_at_589_nm": 2.02, "refractive_index_at_589_nm_by_polarisation": {"at 9° from c": 1.91, "along b": 2.03, "nearly perpendicular to the bc plane": 2.12}, "birefringence_at_long_wavelengths": 0.174, "birefringence_at_589_nm": 0.206, "abbe_number": null, "onset_of_direct_absorption_at_1_per_μm_eV": 2.56, "onset_above_band_gap_eV": 0.01, "onset_of_direct_absorption_at_10_per_μm_eV": 3.01, "direct_absorption_at_589_nm_per_μm": 0, "efficiency_of_an_ideal_solar_cell_0.5_μm_thick_by_direct_absorption_percent": 7.2}, "ground_state": {"method": "r²SCAN", "program": "dft", "energy_above_hull_meV_per_atom": 0, "magnetic_order": "antiferromagnetic"}, "notes_on_the_results": {"notes": ["Every transition is moved up by 1.34 eV, which makes the least direct gap 2.56 eV, as in HSE06. That is also its band gap, to within 0.02 eV.", "The transition across r²SCAN's least direct gap is weak: its Kane energy 2|p|²/m is 0.01 eV, as a mean over polarisations. Several states lie at each end, and the Kane energy is summed over those at one end. The first transition at that point whose mean Kane energy is 1 eV or more lies 1.59 eV higher.", "The polarisations' onsets lie close together: their spread, from where one reaches 1 per μm to where all do, is 0.04 eV.", "Up to 10 eV, the mean ε₂, smoothed by 0.1 eV, has 10 peaks, of which the lowest in energy and the most prominent are 0.64 at 2.7 eV, 6.7 at 4.2 eV, 5.6 at 4.8 eV and 3.7 at 9.6 eV.", "The mean index rises by 0.2601 from 656 to 486 nm, for an Abbe number of 3.9, which doesn't count, since the crystal absorbs at or near those wavelengths.", "The mean indices, the absorption, its onsets and the efficiency are from n and k averaged over the three principal polarisations, whose permittivities are the eigenvalues of the complex tensor. The electronic permittivity is the mean of those eigenvalues in the static limit, and so needn't be the mean index squared.", "Sunlight (AM1.5G) offers 5.6 mA/cm² above the band gap of 2.55 eV, of which a film 500 nm thick on a mirror, with no reflection at its front, absorbs 3.5. With only the radiative loss of a perfect absorber with that gap, a film's efficiency would be 7.2%. That is as uncertain as the absorption near the edge.", "The shift exceeds the gap that it corrects, so the strength of the absorption near the edge is uncertain. Where that absorption is strong, the index is uncertain too, even at long wavelengths. In a magnet one shift for all transitions is crude, and those within an ion's own shell, which colour many such crystals, are missing. If p, d or f levels of Ir form a band edge, spin–orbit coupling mixes them, which can brighten a weak or forbidden transition, though not one that parity forbids.", "The remaining notes are on the crystal's structure and ground state.", "The ground state's band edges weren't searched for again with spin–orbit coupling, so its gap with that may be too wide.", "Without a U, the gap in r²SCAN of a compound with moments on an open d shell can be several times too narrow."]}, "run_times": {"this_property": ["HSE06 single point with band energies (72 atoms, 4 k-points, bands at 3 k-points, spin-polarised): 68 s on 32 vCPUs (AMD EPYC).", "r²SCAN single point with independent-particle optics (72 atoms, 40 k-points, 581 bands, k·p interpolation between the k-points, spin-polarised): 5.7 min on 16 vCPUs (AMD EPYC).", "r²SCAN single point with independent-particle optics (72 atoms, 40 k-points, 1 k-point for the optics, 134 empty bands, spin-polarised): 2.8 min on 16 vCPUs (AMD EPYC).", "Together these used 2.9 vCPU-hours."]}}